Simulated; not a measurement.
{"formula": "Ce3Sb2N2", "space_group": "C2/m", "property": "Bader charges", "method": {"name": "r²SCAN, with Bader's analysis of the density", "program": "our DFT code", "known_error": "In our tests on over 100 crystals, our DFT code's and VASP's mean charges of an element differed by 0.01 e in the median, and by about 0.3 e at most, in perchlorates, where our DFT code's match a calculation with all the electrons."}, "notes": ["Sites are numbered by element in the order of the structure's list, and are given only where an element's atoms differ by 0.05 e or more.", "A Bader charge is not an oxidation state: in a salt it's usually smaller, and in an alloy it also counts how the atoms share the space.", "Our own script averages the atoms' charges, and gives any maximum of the density on a bond between two like atoms of a non-metal or metalloid to those atoms.", "The values leave out spin–orbit coupling."], "caution": "The crystal's structure or ground state is in some doubt; see the notes after the results.", "structure": {"cell": {"a": 12.549, "b": 4.077, "c": 7.495, "beta": 121.94}, "sites": [["Ce", "2a", 0, 0, 0], ["Ce", "4i", 0.1974, 0, 0.7698], ["Sb", "4i", 0.4337, 0, 0.6437], ["N", "4i", 0.2007, 0, 0.0765]], "relaxed_in": "r²SCAN", "starting_structure": "a calculated one from the Alexandria database"}, "values": {"mean_charges_e": {"Ce": 1.78, "Sb": -1.16, "N": -1.51}, "charges_of_unlike_sites_e": {"Ce1": 1.66, "Ce2": 1.84}, "mean_basin_volumes_Å3": {"Ce": 19.7, "Sb": 37.6, "N": 14.3}}, "ground_state": {"method": "r²SCAN", "program": "our DFT code", "energy_above_hull_meV_per_atom": 38, "magnetic_order": "none"}, "notes_on_the_results": {"notes": ["The remaining notes are on the crystal's structure and ground state.", "In r²SCAN, a gap as narrow as this crystal's is often half the real one, or less."]}, "run_times": {"this_property": ["Our DFT code, r²SCAN single point with Bader charges (7 atoms, 240 k-points): 85 s on 4 vCPUs (Intel Xeon)."]}}